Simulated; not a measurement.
{"step": "Rh(CO)2* → Rh(CO)* + CO*", "face": "Rh(211)", "about": "Part of a network of reactions for the thermal atomic layer deposition of Rh on itself. The slab was cut from the crystal at rev-vdW-DF2's lattice (a = 3.811 Å), and is 8.4 Å thick, with its lowest 50% of atoms held. It has (111) terraces three atoms wide, between (100) steps. In rev-vdW-DF2's tests of this slab with Cl, CO and an adatom, a finer k-mesh than the energies' moved an energy of adsorption by up to 0.02 eV (1.3%), a wider cell (where the site was the same) by 0.006 eV (0.4%), and more held layers by 0.03 eV (1.7%), where the percentages are of those energies' mean size. The clean slab has no moment in rev-vdW-DF2, but r²SCAN+rVV10 has a magnetic state that is 2 meV an atom lower, which isn't used.", "method": "Plane-wave PAW DFT in our DFT code. rev-vdW-DF2 made the structures and vibrations, from starts that learned potentials proposed, and r²SCAN+rVV10, optB88-vdW and RPBE are single points on those structures. optB88-vdW is close kin to rev-vdW-DF2, so their agreement shows little, and RPBE has no dispersion, so it binds large fragments too weakly. A star marks what is adsorbed. Each fragment is alone in its cell on a clean face, where a film that grows is crowded and rough. Energies are electronic, with no zero-point energy unless they say so. The slab is Rh72, with its lowest 36 atoms held, in a cell of 1.07 nm² by 25 Å, with a dipole correction. Its k-mesh is 2×2 shifted for structures and 3×3 for energies, which are extrapolated from a Gaussian smearing of 0.2 eV. Each energy had a search for lower electronic states. rev-vdW-DF2's also tested for a magnet, and the other methods have spin only where it found one. Wavenumbers are with the slab held still, so by the reduced mass the stretch of a bond to one of its atoms is too low, by up to about half where that atom is much the lighter. Reactants and products are each at their lowest found, and apart, from runs that aren't among those timed here. Atoms count as bonded within 1.22 times the sum of their covalent radii plus 0.1 Å, and hollows of different stacking aren't told apart.", "search": "The learned potential PET-MAD began 18 scans and 40 guesses with the bonds half made, and refined the lowest, which it also tried at 24 other places. Another learned potential climbed from 32 copies of the lowest tops. DFT tried 4 of the lowest paths, and a lower one may exist. Moves between sites and conformers are taken to be faster than the step. One calculator jumped between all these structures, which is the likely cause of any warning on its trajectory's energy.", "known_errors": ["Against 15 barriers of small molecules on Ru, Rh, Ir and NiAl, derived from measurements (three are those of functionals that match molecular beams, one of them RPBE), the mean absolute error was 0.41 eV (46% of the mean size) in rev-vdW-DF2, 0.50 (55%) in r²SCAN+rVV10, 0.35 (39%) in optB88-vdW and 0.16 (18%) in RPBE. On average rev-vdW-DF2 put the 7 from the gas 0.56 eV (77%) too low, the 5 splittings on the surface 0.29 eV (31%) too low and the 3 recombinations 0.28 eV (22%) too high. In rev-vdW-DF2, 29 differences between them of over 0.2 eV (0.87 on average) were 58% off, and 86% had the right sign. So rev-vdW-DF2 missed our pass mark (0.2 eV and 25%, with differences under 50% off and 85% right in sign). RPBE met it. Trends between faces are barely tested. No measured case had a halogen, a precursor or a large ligand, or was on Mo or a silicide.", "In all 26 whole reactions that were checked against tabulated enthalpies (of metal halides, carbonyls and RuO₄), all four methods put the way from the gaseous precursor to the film too far uphill, by a mean 1.6 to 1.9 eV a molecule (47% to 57% of the mean size). Their spread doesn't show this error, and how it's shared among the steps is unknown.", "A random 162 steps were searched again on PET-MAD alone, about three times as hard and from another seed. In rev-vdW-DF2 its top was over 0.1 eV lower (about 14% of a typical barrier) in 24, and that much higher in 11. Only 10 of the lower ones were converged saddles that lead to the products, and those were at most 0.5 eV lower.", "As a test of the program alone, VASP made r²SCAN+rVV10 single points on the same structures for 1099 steps of smaller fragments without spin. Its barriers differed from our DFT code's by a mean 0.004 eV (0.6% of their mean size), and by at most 0.03."], "outcome": "The top is a saddle that was converged on DFT's forces, with a negative curvature along its mode. DFT relaxations from its two sides gave the structures before and after it. Those could stop at 0.05 eV/Å, so either may be a shelf and no true minimum.", "top_above_the_reactants_eV": {"rev-vdW-DF2": 0.19, "r²SCAN+rVV10": 0.2, "optB88-vdW": 0.18, "RPBE": 0.2, "range": "0.02 eV, 10% of their mean size (0.02 eV without RPBE)"}, "reaction_energy_eV": {"rev-vdW-DF2": -0.12, "r²SCAN+rVV10": -0.1, "optB88-vdW": -0.12, "RPBE": -0.19, "range": "0.09 eV, 68% of their mean size (0.02 eV without RPBE)", "signs": "agree"}, "rates": {"about": "By transition-state theory, at kT/h over the highest in free energy of the top and the two sides, with no tunnelling, diffusion or count of equivalent paths. Where two fragments meet, a constant is per site, and is to be multiplied by both coverages. The adsorbate's atoms vibrate harmonically on a rigid slab, with imaginary modes and those under 50 cm⁻¹ raised to that, which understates the entropy of what is loosely bound.", "°C": [200, 300, 400], "forward": {"rev-vdW-DF2_zero_point_change_to_the_top_eV": 0.0, "rev-vdW-DF2_prefactor_over_the_top_at_300_°C_per_s": "2.6e+12", "log10_rate_constant_per_s": {"rev-vdW-DF2": [10.4, 10.7, 11.0], "r²SCAN+rVV10": [10.3, 10.7, 10.9], "optB88-vdW": [10.5, 10.9, 11.1], "RPBE": [10.3, 10.7, 11.0], "range": [0.2, 0.2, 0.2], "range_without_RPBE": [0.2, 0.2, 0.2]}}, "backward": {"rev-vdW-DF2_zero_point_change_to_the_top_eV": 0.01, "rev-vdW-DF2_prefactor_over_the_top_at_300_°C_per_s": "1.8e+12", "log10_rate_constant_per_s": {"rev-vdW-DF2": [8.9, 9.5, 9.9], "r²SCAN+rVV10": [9.0, 9.5, 9.9], "optB88-vdW": [9.0, 9.6, 10.0], "RPBE": [8.1, 8.8, 9.3], "range": [0.9, 0.8, 0.7], "range_without_RPBE": [0.1, 0.1, 0.1]}}}, "in_rev-vdW-DF2": {"apart": {"Rh(CO)2*": "Rh to 5 Rh; C to 2 Rh; C to 1 Rh", "Rh(CO)*": "Rh to 5 Rh; C to 2 Rh", "CO*": "C to 2 Rh"}, "along_the_path": {"before": {"eV_against_the_top_on_the_structures_mesh": -0.18, "parting_Rh1–C2_Å": 2.09, "bonded": "Rh to 5 Rh; C to 2 Rh; C to 1 Rh"}, "top": {"eV_against_the_top_on_the_structures_mesh": 0.0, "parting_Rh1–C2_Å": 2.98, "bonded": "Rh to 5 Rh; C to 2 Rh; C to 1 Rh"}, "after": {"eV_against_the_top_on_the_structures_mesh": -0.05, "parting_Rh1–C2_Å": 3.31, "bonded": "Rh to 5 Rh; C to 3 Rh; C to 1 Rh"}}, "at_the_top": {"bonds_to_the_slab_Å": {"Rh1–Rh(s)": [2.57, 2.57, 2.62, 2.67, 2.67], "C2–Rh(s)": [2.01, 2.01], "C4–Rh(s)": [2.0]}, "own_bonds_Å": {"C2–O3": 1.18, "Rh1–C4": 1.99, "C4–O5": 1.18}, "bader_charge_e": -0.43, "bader_charges_e": {"Rh1": 0.14, "C2": 0.76, "O3": -1.06, "C4": 0.81, "O5": -1.08}, "work_function_eV": {"clean": 5.15, "with_it": 5.66}, "d_band_centre_of_the_bonded_atoms_when_clean_eV": -1.76, "largest_move_of_a_slab_atom_Å": 0.2, "wavenumbers_cm-1": "61i 38 109 126 167 177 200 267 320 352 363 376 422 1780 1802", "structure_Å": "Rh1 0.00 0.00 0.76; C2 -1.84 -2.26 1.38; O3 -2.14 -2.62 2.47; C4 1.18 1.45 1.44; O5 1.51 1.86 2.49; Rh(s) -1.02 0.93 -1.40; Rh(s) 1.11 -0.81 -1.40; Rh(s) 1.45 1.77 -0.52; Rh(s) -0.32 -2.57 0.11; Rh(s) -2.46 -0.83 0.11"}}, "run_times": ["a search for a fragment's poses with the learned potential PET-MAD (77 atoms): 706 s on 16 vCPUs (AMD EPYC).", "a search for a step's saddles with the learned potential PET-MAD (77 atoms): 632 s on 16 vCPUs (Intel Xeon).", "rev-vdW-DF2 search for a saddle and its ends in our DFT code, with the learned potential PET-MAD choosing the steps, 2 runs (77 atoms): 372 to 676 s each on 16 vCPUs (AMD EPYC).", "rev-vdW-DF2 relaxation of a slab in our DFT code (72 atoms): 34 s on 16 vCPUs (AMD EPYC).", "rev-vdW-DF2 single point on a slab in our DFT code, with a search for lower electronic states, 3 runs (72 to 77 atoms): 25 to 447 s each on 16 vCPUs (AMD EPYC).", "r²SCAN+rVV10 single point on a slab in our DFT code, with a search for lower electronic states, 2 runs (72 to 77 atoms): 122 to 170 s each on 16 vCPUs (AMD EPYC).", "optB88-vdW single point on a slab in our DFT code, with a search for lower electronic states, 2 runs (72 to 77 atoms): 38 to 76 s each on 16 vCPUs (AMD EPYC, Intel Xeon).", "RPBE single point on a slab in our DFT code, with a search for lower electronic states, 2 runs (72 to 77 atoms): 29 to 229 s each on 16 vCPUs (AMD EPYC, Intel Xeon).", "searches for saddles and their ends with a learned potential, and not DFT (77 atoms): 29 s on one shared H100.", "rev-vdW-DF2 force constants of an adsorbate by finite differences in our DFT code (77 atoms): 1,609 s on 16 vCPUs (Intel Xeon)."]}